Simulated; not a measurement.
{"formula": "BaCa3Pt", "space_group": "I4mm", "property": "relaxed structure and formation energy", "method": {"name": "r²SCAN+rVV10", "program": "our DFT code", "known_error": "On layered crystals in our tests, it missed measured formation enthalpies by 0.08 eV per atom and volumes by 1.9% on average. Its competing phases and elements may have used any of our builds. Put on one zero, their energies agreed within 0.13 meV per atom in nine of ten, but about one magnetic run in fifty ended in another state."}, "notes": ["A learned potential took the relaxation's first steps, and DFT finished it. No distortion of lower symmetry was looked for, except any that an order of spins or orbitals brings, so the crystal may be unstable against one.", "The values with spin–orbit coupling rest on a further run, with no atom moved. All the others leave it out. In our tests on six compounds, our DFT code and VASP differed by 0.01 eV per atom on average in the coupling's effect on the formation energy.", "The hull is built from a list of measured and predicted phases of these elements, in the same method. Most of those were relaxed by a learned potential and then loosely by DFT, which in a few left the potential's cell as it was.", "In our tests the cohesive energies of 22 transition metals missed by 0.4 eV per atom on average, and a compound carries its elements' errors in proportion.", "A label such as Ca1 counts that element's sites, in the structure's order.", "The formation energy is relative to bcc Ba, fcc Ca and fcc Pt.", "Our list of phases has no other structure of this formula, so none was compared."], "caution": "Some of these results are doubtful; see the notes after them.", "values": {"formation_energy_eV_per_atom": -0.451, "energy_above_hull_meV_per_atom": 39, "cohesive_energy_eV_per_atom": 3.45, "band_gap_eV": 0.0, "states_at_fermi_level_per_eV_per_atom": 0.42, "unenhanced_sommerfeld_coefficient_mJ_per_K2_per_mol_of_atoms": 0.99, "density_g_per_cm3": 3.86, "volume_Å3_per_atom": 38.94, "magnetic_order": "none", "formation_energy_with_spin_orbit_eV_per_atom": -0.427, "band_gap_with_spin_orbit_eV": 0.0, "states_at_fermi_level_with_spin_orbit_per_eV_per_atom": 0.41, "dimensions_of_bonding": 2, "is_polar": true, "nearest_neighbours_Å": {"Ca–Pt": 2.77, "Ba–Pt": 3.03}, "neighbours": {"Ba": "1 Pt at 3.03 Å", "Ca1": "1 Pt at 2.77 Å", "Ca2": "2 Pt at 2.86 Å (175° apart)", "Pt": "5 Ca (1 at 2.77 and 4 at 2.86 Å) and 1 Ba at 3.03 Å"}, "lowest_mixture_of_other_formulas": [{"formula": "Ca5Pt2", "space_group": "C2/c", "share_of_atoms": 0.7, "formation_energy_eV_per_atom": -0.699, "structure_is_from": "the Materials Project"}, {"formula": "Ba", "share_of_atoms": 0.2}, {"formula": "Ca", "share_of_atoms": 0.1}], "energy_above_that_mixture_meV_per_atom": 39}, "structure": {"cell": {"a": 5.722, "c": 11.895}, "sites": [["Ba", "2a", 0, 0, 0], ["Ca", "2a", 0, 0, 0.4883], ["Ca", "4b", 0, 0.5, 0.2449], ["Pt", "2a", 0, 0, 0.255]], "relaxed_in": "r²SCAN+rVV10", "before_relaxation": {"source": "a calculated one from the Alexandria database", "space_group": "I4mm", "cell": {"a": 5.758, "c": 11.929}, "sites": [["Ba", "2a", 0, 0, 0], ["Ca", "2a", 0, 0, 0.4928], ["Ca", "4b", 0, 0.5, 0.2468], ["Pt", "2a", 0, 0, 0.2586]]}}, "notes_on_the_results": {"notes": ["The states at the Fermi level are averaged over about 0.1 eV. Its bands overlap so little that this average may be what gives it most of them, so they and the Sommerfeld coefficient are only rough.", "The strongest bonds, judged by their lengths, form layers, and the shortest contact between those is Ba–Ca at 4.05 Å.", "The relaxed crystal is itself among the listed phases, one from Alexandria.", "No moments survive from a start with parallel spins. The first, coarse run had moments, which died in the relaxation.", "Any gap is under 0.05 eV, as the valence and conduction bands touch or nearly do.", "With spin–orbit coupling it has no gap, as the last band that the electrons could fill and the next overlap by at least 0.06 eV. Without it there is none, as they touch.", "The Ba–Ca contact of 4.05 Å isn't counted as a bond, but is at most 5% longer than the mean of the bonds in the metals Ba and Ca, so the crystal's bonding may well be three-dimensional after all."]}, "run_times": {"relaxation_and_ground_state": ["The learned potential PET-MAD, first guess at the structure, which DFT may not use (5 atoms): 12 s on 4 vCPUs (AMD EPYC).", "Our DFT code, r²SCAN+rVV10 single point, 3 runs (5 atoms): from 7 s (200 k-points, light settings) to 20 s (200 k-points, spin-polarised, light settings) on 4 vCPUs (AMD EPYC), summing to 42 s.", "Our DFT code, r²SCAN+rVV10 relaxation, 3 runs (5 atoms): from 11 s (432 k-points, 4 steps) to 19 s (200 k-points, spin-polarised, 6 steps) on 16 vCPUs (AMD EPYC), summing to 47 s.", "Our DFT code, r²SCAN+rVV10 single point with band energies (5 atoms, 245 k-points, bands at 105 k-points): 25 s on 4 vCPUs (AMD EPYC).", "Our DFT code, r²SCAN+rVV10 single point with density of states (5 atoms, 5×5×5 k-mesh, 10×10×10 k-mesh for the density of states): 25 s on 4 vCPUs (AMD EPYC).", "Our DFT code, r²SCAN+rVV10+SOC single point with density of states (5 atoms, 5×5×5 k-mesh, 10×10×10 k-mesh for the density of states): 33 s on 16 vCPUs (AMD EPYC).", "Our DFT code, r²SCAN+rVV10+SOC single point with band energies (5 atoms, 5×5×5 k-mesh, bands at 10 k-points): 7 s on 16 vCPUs (AMD EPYC).", "Together these used 30 vCPU-minutes."]}}